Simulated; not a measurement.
{"formula": "Hf2RhPd", "space_group": "C2/m", "property": "optical response and colour of a metal", "method": {"name": "r²SCAN", "program": "dft", "known_error": "In our tests on 21 metals, its reflectance near 633 nm missed the measured one by 4 percentage points in the median, but by 19 to 28 in copper, TiN and AuAl₂, and in an earlier test by 38 in VN."}, "notes": ["The spectrum is that of independent particles, without local fields or spin–orbit coupling. The free electrons' damping isn't calculated, but taken as 0.1 eV. The transitions between bands are smeared by 0.1 eV, and their lifetimes, which would smooth peaks and dips, are left out.", "A reflectance is a flat surface's at normal incidence, and the colour is that of its mirror reflection in daylight. They and ε are means over polarisations. The film is free-standing and has that mean ε, and the sunlight is AM1.5G. The sphere is far smaller than the wavelength, and a value for a range is a mean over photon energy.", "The lowest plasmon is taken as the first energy at which ε₁ rises through zero with an ε₂ under 2, or under 5 if that zero is sharp. The strongest peak of energy loss can lie far higher. Over 8 eV ε₁ often grazes zero, so the plasmon can be many eV wide, and another zero could have counted. Its energy hasn't been tested against measurement."], "values": {"unscreened_plasma_energy_of_free_electrons_eV": 3.9, "least_unscreened_plasma_energy_over_polarisations_eV": 3.49, "polarisation_of_plasmon_and_onset": "in the direction in which the crystal conducts best", "lowest_plasmon_eV": 12.94, "interband_onset_eV": null, "reflectance_percent": {"450 nm": 47, "550 nm": 53, "633 nm": 51, "650 nm": 51}, "permittivity_at_633_nm": {"ε1": 1.7, "ε2": 19}, "interband_ε2": {"0.5 eV": 61, "0.75 eV": 44, "1 eV": 36, "1.25 eV": 28, "1.5 eV": 23, "2 eV": 19, "3 eV": 13, "5 eV": 13}, "colour_CIELAB": {"L*": 77, "a*": -2, "b*": 5, "C*": 5}, "sunlight_absorbed_by_an_opaque_piece_percent": 43, "daylight_through_a_10_nm_film_percent": 25, "width_of_hyperbolic_range_eV": 0.0, "absorption_of_a_small_sphere_in_water_um2_per_um3": {"400 to 700 nm": 16, "700 to 1350 nm": 5.6}, "mean_interband_ε2_from_800_to_2500_nm": 36}, "structure": {"cell": {"a": 13.377, "b": 3.252, "c": 8.776, "beta": 130.76}, "sites": [["Hf", "4i", 0.1379, 0, 0.2564], ["Hf", "4i", 0.1457, 0, 0.7763], ["Rh", "4i", 0.4081, 0, 0.0339], ["Pd", "4i", 0.4098, 0, 0.5347]], "relaxed_in": "r²SCAN", "starting_structure": "a calculated one from the Open Quantum Materials Database"}, "ground_state": {"method": "r²SCAN", "program": "dft", "energy_above_hull_meV_per_atom": 1, "magnetic_order": "none"}, "notes_on_the_results": {"notes": ["The free electrons' plasma energy is 3.90 eV (4.2 along b, 4.0 at 16° from c and 3.5 at 57° from a). The plasmon is given for light polarised in the direction in which the crystal conducts best. That polarisation's ε₁ first rises through zero at 3.24 eV, but with an ε₂ of 8.5 that is too damped to count as a plasmon. The lowest zero that is sharp, or has little loss, is the plasmon at 12.94 eV.", "Up to 8 eV, the mean ε₂ of the transitions between bands has a local peak of 13 at 5.0 eV. For light polarised in the direction in which the crystal conducts best, the ε₂ of the transitions between bands is already over 1 at 0.3 eV, the lowest energy that is looked at, so no onset is given. A clear window, in which it stays under 1 just above the plasmon, is looked for only where the plasmon lies under 5 eV.", "At 633 nm, by axis, ε is −4.3 + 24i along b, 1.9 + 13i along c and 7.6 + 21i perpendicular to the bc plane. Depending on the polarisation, the reflectance runs from 43 to 60%, a contrast of 17 points.", "The absorption of a small sphere of it in water has no strong, clear peak between 0.5 and 5 eV, but rises to 38 μm² per μm³ by 5 eV. The sphere's plasmon needs ε₁ near −3.5 and a small ε₂.", "From 0.96 eV to 3.24 eV, ε₁ is negative for one polarisation and positive for another, and that is the widest of several such stretches. But to count as hyperbolic it has to be larger in size than ε₂ in both, and no such range is 0.05 eV wide. Within that stretch it comes nearest at 2.43 eV, where ε is −5.1 + 13i along b and 5.1 + 13i along c."]}, "run_times": {"this_property": ["r²SCAN single point with independent-particle optics (8 atoms, 432 k-points, 216-point k-mesh for the optics, 172 bands, k·p interpolation between the k-points): 2.8 min on 4 vCPUs (AMD EPYC)."]}}